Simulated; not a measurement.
{"formula": "KNaFe2Br6", "space_group": "C2/c", "property": "altermagnetism and spin splitting", "method": {"name": "r²SCAN+U+rVV10 (U = 2.5 eV on Fe)", "program": "dft", "known_error": "Its classing of a given order agreed with a second analysis for all 137 antiferromagnets in our tests, so it is as sure as the calculated order and structure."}, "notes": ["The remaining notes are on the crystal's structure and ground state.", "In our tests on five chlorides and bromides, the gap in r²SCAN with a U was up to 1.5 eV too narrow.", "r²SCAN+U+rVV10 can choose the wrong magnetic order, or give one to a crystal that really has none."], "caution": "Some of these results are doubtful; see the notes after them.", "structure": {"cell": {"a": 14.078, "b": 11.93, "c": 7.499, "beta": 104.51}, "sites": [["K", "4e", 0, 0.1752, 0.25], ["Na", "4e", 0, 0.5928, 0.25], ["Fe", "8f", 0.2166, 0.099, 0.7442], ["Br", "8f", 0.1077, 0.4043, 0.1332], ["Br", "8f", 0.1367, 0.0419, 0.0007], ["Br", "8f", 0.1468, 0.2774, 0.6304]], "relaxed_in": "r²SCAN+U+rVV10 (U = 2.5 eV on Fe)", "starting_structure": "a calculated one from the Alexandria database"}, "values": {"is_altermagnet": false, "largest_spin_moment_within_a_sphere_μB": 3.53, "best_other_order_less_best_altermagnet_meV_per_magnetic_atom": -0.4}, "ground_state": {"method": "r²SCAN+U+rVV10", "program": "dft", "energy_above_hull_meV_per_atom": 54, "magnetic_order": "antiferromagnetic"}, "notes_on_the_results": {"notes": ["In the calculated order, spins are opposed in all of the Fe–Fe pairs at 4.43 Å and in all at 5.17 Å. The real crystal's pattern can be another.", "It isn't an altermagnet, since an inversion takes one spin's atoms to the other's, which makes the two spins' bands the same at every k-point. Of the orders that were searched, the best altermagnet lies within 0.5 meV per Fe of it, which is too close to rank. That compares the best order of each sort on the structure and k-points of the search's rougher runs, and so leaves out what each gains by relaxing."]}}